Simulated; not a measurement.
{"formula": "Sr3Ca5Mn4Fe4O24", "space_group": "Cm", "property": "magnetic ground state among collinear orders", "method": {"name": "r²SCAN+U (U = 1.7 eV on Mn and 2.5 eV on Fe)", "program": "dft", "known_error": "On oxides and halides with a U in our tests, it told rightly whether a magnet has a net moment or is an antiferromagnet in 158 of 184, missed measured ordered moments by 0.3 μB on average, and gave an order to 10 of 11 that really have none. Its competing phases and elements may have used any of our builds. Put on one zero, their energies agreed within 0.13 meV per atom in nine of ten, but about one magnetic run in fifty ended in another state."}, "notes": ["The moments are spins alone, and a site's is that within a sphere whose radius is about 0.4 of its atom's shortest bond.", "A label such as Mn1 counts that element's sites, in the structure's order.", "The polarisation is averaged over about 0.1 eV."], "caution": "Some of these results are doubtful; see the notes after them.", "values": {"magnetic_order": "ferrimagnetic", "kind_of_order_is_decided_in_this_method": true, "net_moment_μB_per_formula_unit": 22.0, "magnetisation_T": 0.59, "site_moments_μB": {"Mn1": -2.52, "Mn2": 2.76, "Mn3": 2.72, "Fe1": 3.53, "Fe2": 3.25, "Fe3": 3.49, "O3": 0.04, "O4": 0.04, "O9": 0.04}, "spin_polarisation_at_fermi_level_percent": 98, "whole_band_gap_of_the_insulating_spin_eV": 1.4, "list_of_orders": [{"order": "the ground state's order (spins opposed in all of the Mn1–Mn2 pairs at 3.72 Å, none of the Fe1–Fe2 pairs at 3.72 Å, none of the Fe3–Mn3 pairs at 3.72 Å, all of the Mn1–Mn3 pairs at 3.78 Å, all at 3.81 Å and none of the Fe3–Mn3 pairs at 3.82 Å)", "energy_meV_per_magnetic_atom": -8.9}, {"order": "parallel spins", "energy_meV_per_magnetic_atom": 0}, {"order": "spins opposed in all of the Mn1–Mn2 pairs at 3.72 Å, none of the Fe1–Fe2 pairs at 3.72 Å, half of the Fe3–Mn3 pairs at 3.72 Å, half of the Mn1–Mn3 pairs at 3.78 Å, half at 3.81 Å and half of the Fe3–Mn3 pairs at 3.82 Å", "energy_meV_per_magnetic_atom": 11.1}, {"order": "Fe opposed to Mn (spins opposed in none of the Mn1–Mn2 pairs at 3.72 Å, none of the Fe1–Fe2 pairs at 3.72 Å, all of the Fe3–Mn3 pairs at 3.72 Å, none of the Mn1–Mn3 pairs at 3.78 Å, none at 3.81 Å and all of the Fe3–Mn3 pairs at 3.82 Å)", "energy_meV_per_magnetic_atom": 57}, {"order": "spins opposed in all of the Mn1–Mn2 pairs at 3.72 Å, all of the Fe1–Fe2 pairs at 3.72 Å, all of the Fe3–Mn3 pairs at 3.72 Å, all of the Mn1–Mn3 pairs at 3.78 Å, all at 3.81 Å and all of the Fe3–Mn3 pairs at 3.82 Å", "energy_meV_per_magnetic_atom": 157}]}, "structure": {"cell": {"a": 10.78, "b": 10.68, "c": 7.532, "beta": 89.98}, "sites": [["Sr", "2a", 0, 0, 0], ["Sr", "4b", 0.2477, 0.2497, 0.0001], ["Ca", "2a", -0.0022, 0, 0.4985], ["Ca", "2a", 0.5039, 0, 0.002], ["Ca", "2a", 0.4967, 0, 0.4981], ["Ca", "4b", 0.2507, 0.2473, 0.4981], ["Mn", "2a", 0.2497, 0, 0.253], ["Mn", "2a", 0.2499, 0, 0.7464], ["Mn", "4b", 0.4992, 0.2492, 0.253], ["Fe", "2a", 0.7475, 0, 0.2531], ["Fe", "2a", 0.7469, 0, 0.7465], ["Fe", "4b", 0.4991, 0.2491, 0.7464], ["O", "2a", 0.2164, 0, 0.4986], ["O", "2a", 0.2817, 0, -0.0001], ["O", "2a", 0.7713, 0, 0.9959], ["O", "2a", 0.7163, 0, 0.5029], ["O", "4b", 0.1196, 0.3774, 0.2234], ["O", "4b", 0.1248, 0.125, 0.226], ["O", "4b", 0.1212, 0.3792, 0.7767], ["O", "4b", 0.1246, 0.1245, 0.7718], ["O", "4b", 0.3713, 0.3755, 0.7144], ["O", "4b", 0.3728, 0.1248, 0.7102], ["O", "4b", 0.3732, 0.1249, 0.2879], ["O", "4b", 0.3737, 0.3738, 0.2841], ["O", "4b", 0.5317, 0.2497, 0.4982], ["O", "4b", 0.4765, 0.2467, 0.0004]], "relaxed_in": "r²SCAN+U (U = 1.7 eV on Mn and 2.5 eV on Fe)", "starting_structure": "a calculated one from the Materials Project"}, "ground_state": {"method": "r²SCAN+U", "program": "dft", "energy_above_hull_meV_per_atom": 33}, "notes_on_the_results": {"notes": ["By their coarse meshes of k-points, the list's energies can be several meV off.", "Spins are opposed in all of the Mn1–Mn2 pairs at 3.72 Å and in none of the Fe3–Mn3 pairs at 3.72 Å. The pairs that O bridges at over 140° are Fe–O–Fe at 3.72 to 3.82 Å (160 to 166°), all parallel; Mn–O–Mn at 3.72 to 3.82 Å (158 to 168°), all opposed; and Fe–O–Mn at 3.72 to 3.82 Å (159 to 169°), all parallel.", "This is the lowest state found from 62 collinear starts. The list's distances and energies, per Mn or Fe atom, are from rougher runs with fewer k-points, on the structure relaxed from parallel spins. With the two compared states relaxed and with the full k-points, this state lies 10.2 meV per Mn or Fe atom below parallel spins. The list leaves out further states, from +11.5 up.", "The electrons with a U may settle in several states, and this is the lowest that a search found in this cell.", "It is a half-metal, with its gap in the minority spin.", "The crystal comes out as a metal with its U, which suits insulators: a U favours moments, and an order of charges or orbitals that would open a gap can be missed."]}}